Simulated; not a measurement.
{"formula": "YbGa2Al2", "space_group": "I4/mmm", "property": "surface energy and work function", "of": {"face": "(0 0 1)", "termination": "half a plane of Yb, with Ga at 1.22 Å beneath it as cut"}, "method": {"name": "r²SCAN on a slab", "program": "dft", "known_error": "In our r²SCAN tests, work functions were 0.2 eV too low on average and up to 0.7 (37 faces of 16 crystals), and five elements' mean surface energies within 21% of measurement; compounds' are untested."}, "notes": ["The surface stress is rough: in our test on one face of a metal, it went from 0.8 to 1.9 N/m with the mesh and the thickness.", "The cut leaves half of one plane on each side, and a face that ends in a whole plane can have very different values.", "The cut breaks 22.9 Yb–Al (3.43 Å), 22.9 Yb–Ga (3.20 Å) and 5.7 Ga–Ga (2.43 Å) bonds per nm², for the two new faces together.", "The slab is bare and stoichiometric. A learned potential (PET-OMat) chose its cut and starting positions, from which r²SCAN relaxed it. A reconstruction may have been missed, and no other thickness was tried.", "The values leave out spin–orbit coupling.", "The remaining notes are on the crystal's structure and ground state.", "r²SCAN binds trivalent Yb too weakly, by about 0.6 eV for each Yb atom beyond its usual error, and divalent YbCl₂ by 0.4, in our tests against measurement. It also puts Yb's filled 4f levels too high, which narrows the gap of a compound of divalent Yb or closes it."], "structure": {"cell": {"a": 4.179, "c": 10.897}, "sites": [["Yb", "2a", 0, 0, 0], ["Ga", "4e", 0, 0, 0.3884], ["Al", "4d", 0, 0.5, 0.25]], "relaxed_in": "r²SCAN", "starting_structure": "a calculated one from the Materials Project", "slab": {"atoms": 30, "thickness_A": 16.3, "surface_cell": {"a": 4.18, "b": 8.36, "gamma": 90.0}}}, "values": {"surface_energy_J_per_m2": 0.94, "work_function_eV": 3.34, "tensile_surface_stress_averaged_over_directions_N_per_m": 2.2, "outer_atoms_move_out_from_slab_middle_A": {"Yb": -0.24}}, "ground_state": {"method": "r²SCAN", "program": "dft", "energy_above_hull_meV_per_atom": 0, "magnetic_order": "none"}, "notes_on_the_results": {"notes": ["Another cut of this face gives 1.33 J/m².", "The remaining notes are on the crystal's structure and ground state.", "Spin–orbit coupling takes the ground state's density of states at the Fermi level from 0.32 to 0.42 per eV per atom."]}, "run_times": {"this_property": ["The learned potential PET-OMat, first guess at the structure, which DFT may not use (5 atoms): 8 s on 4 vCPUs (Intel Xeon).", "The learned potential PET-OMat, screening and relaxations of candidate slabs, 3 runs (at most 112 atoms): from 38 s (1 face) to 3.2 min (12 faces) on 16 vCPUs, summing to 4.6 min.", "r²SCAN relaxation in a fixed cell, 5 runs (cell with vacuum): from 37 s (40 atoms, 36 k-points, 6 steps) to 54 s (20 atoms, 81 k-points, 6 steps) on 16 vCPUs (AMD EPYC), summing to 3.6 min.", "r²SCAN single point, 7 runs: from 16 s (10 atoms, 1,105 k-points) to 71 s (30 atoms, 91 k-points, cell with vacuum) on 16 vCPUs (AMD EPYC), summing to 4.6 min.", "r²SCAN single point, 2 runs (5 atoms): 43 s (2,873 k-points) and 60 s (2,184 k-points) on 4 vCPUs (AMD EPYC).", "Together these used 3.6 vCPU-hours.", "These runs were for 5 cuts of its faces together."]}}